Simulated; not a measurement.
{"series": "dissociative adsorption, as the crystal changes (reaction: SiH₂Cl₂(g) → SiH₂Cl* + Cl*; face: (001)-2×1; cover of the other sites: none; site: whichever two nearby dimer atoms give the lowest path; strain: strained by +1.5% in its plane)", "what_changes": "the crystal", "about": "These values are gathered from the members' own records, and the series may have further members that aren't given here. A pair of members is compared in the methods that have both. The methods disagree on it if two put it in opposite orders, each by more than any stated margin, and it's otherwise too close to tell if one is within that margin. Signs are counted likewise. A percentage is null where the mean size is within the margin. Agreement between methods doesn't show that they're right.", "quantities": [{"quantity": "the barrier from the lowest earlier minimum on the surface to the saddle, in eV", "methods_and_checks": ["Plane-wave PAW DFT on slabs in the DFT code, with no zero-point terms. A learned potential proposed the structures, r²SCAN+rVV10 converged them, and any other method is a single point on those. This sort of step missed our check against measurements. Against 3 measured activation energies of hydrides' and HCl's sticking on Si(001) and Ge(001), with zero-point terms added and the lowest of our mechanisms for each, r²SCAN+rVV10 was off by 0.33 eV on average (98% of their mean size), and too low in each. On the same structures the error was 0.26 eV (77%) in HSE06-D3(BJ), 0.21 eV (62%) in rev-vdW-DF2, 0.19 eV (57%) in RPBE. An apparent activation energy of sticking is only a rough measure of the saddle's energy from the gas. RPBE has no dispersion term, so can put a state that dispersion binds, as it does a large adsorbed molecule, far too high. The methods' agreement is therefore also counted without it."], "members": [{"member": "Ge, at whichever two nearby dimer atoms give the lowest path (bare Ge and bare Ge)", "r²SCAN+rVV10": 0.01, "HSE06-D3(BJ)": 0.02, "rev-vdW-DF2": 0.04, "RPBE": 0.06}, {"member": "Si, at whichever two nearby dimer atoms give the lowest path (bare Si and bare Si)", "note": "Its own record lists a doubt.", "r²SCAN+rVV10": 0.13, "HSE06-D3(BJ)": 0.1, "rev-vdW-DF2": 0.15, "RPBE": 0.19}], "agreement": {"margin": 0.03, "all methods but RPBE": {"on_each_member's_sign": {"agree": 1, "disagree": 0, "too_close_to_tell": 1}, "on_each_pair's_order": {"agree": 1, "disagree": 0}}, "all methods": {"on_each_member's_sign": {"agree": 1, "disagree": 0, "too_close_to_tell": 1}, "on_each_pair's_order": {"agree": 1, "disagree": 0}}, "HSE06-D3(BJ) against r²SCAN+rVV10": {"on_each_member's_sign": {"agree": 1, "disagree": 0, "too_close_to_tell": 1}, "on_each_pair's_order": {"agree": 1, "disagree": 0}, "mean_difference": -0.01, "mean_absolute_difference_as_percent_of_the_mean_size": 28.6, "mean_absolute_difference_in_changes_between_members_as_percent_of_their_mean_size": 33.3}, "rev-vdW-DF2 against r²SCAN+rVV10": {"on_each_member's_sign": {"agree": 1, "disagree": 0, "too_close_to_tell": 1}, "on_each_pair's_order": {"agree": 1, "disagree": 0}, "mean_difference": 0.025, "mean_absolute_difference_as_percent_of_the_mean_size": 35.7, "mean_absolute_difference_in_changes_between_members_as_percent_of_their_mean_size": 8.3}, "RPBE against r²SCAN+rVV10": {"on_each_member's_sign": {"agree": 1, "disagree": 0, "too_close_to_tell": 1}, "on_each_pair's_order": {"agree": 1, "disagree": 0}, "mean_difference": 0.055, "mean_absolute_difference_as_percent_of_the_mean_size": 78.6, "mean_absolute_difference_in_changes_between_members_as_percent_of_their_mean_size": 8.3}}}, {"quantity": "the largest rise on the whole way from the reactants to the products, any desorption included, in eV", "methods_and_checks": ["Plane-wave PAW DFT on slabs in the DFT code, with no zero-point terms. A learned potential proposed the structures, r²SCAN+rVV10 converged them, and any other method is a single point on those. This sort of step missed our check against measurements. Against 3 measured activation energies of hydrides' and HCl's sticking on Si(001) and Ge(001), with zero-point terms added and the lowest of our mechanisms for each, r²SCAN+rVV10 was off by 0.33 eV on average (98% of their mean size), and too low in each. On the same structures the error was 0.26 eV (77%) in HSE06-D3(BJ), 0.21 eV (62%) in rev-vdW-DF2, 0.19 eV (57%) in RPBE. An apparent activation energy of sticking is only a rough measure of the saddle's energy from the gas. RPBE has no dispersion term, so can put a state that dispersion binds, as it does a large adsorbed molecule, far too high. The methods' agreement is therefore also counted without it."], "members": [{"member": "Ge, at whichever two nearby dimer atoms give the lowest path (bare Ge and bare Ge)", "r²SCAN+rVV10": 0.01, "HSE06-D3(BJ)": 0.02, "rev-vdW-DF2": 0.04, "RPBE": 0.42}, {"member": "Si, at whichever two nearby dimer atoms give the lowest path (bare Si and bare Si)", "note": "Its own record lists a doubt.", "r²SCAN+rVV10": 0.13, "HSE06-D3(BJ)": 0.1, "rev-vdW-DF2": 0.15, "RPBE": 0.31}], "agreement": {"margin": 0.03, "all methods but RPBE": {"on_each_member's_sign": {"agree": 1, "disagree": 0, "too_close_to_tell": 1}, "on_each_pair's_order": {"agree": 1, "disagree": 0}}, "all methods": {"on_each_member's_sign": {"agree": 1, "disagree": 0, "too_close_to_tell": 1}, "on_each_pair's_order": {"agree": 0, "disagree": 1}}, "HSE06-D3(BJ) against r²SCAN+rVV10": {"on_each_member's_sign": {"agree": 1, "disagree": 0, "too_close_to_tell": 1}, "on_each_pair's_order": {"agree": 1, "disagree": 0}, "mean_difference": -0.01, "mean_absolute_difference_as_percent_of_the_mean_size": 28.6, "mean_absolute_difference_in_changes_between_members_as_percent_of_their_mean_size": 33.3}, "rev-vdW-DF2 against r²SCAN+rVV10": {"on_each_member's_sign": {"agree": 1, "disagree": 0, "too_close_to_tell": 1}, "on_each_pair's_order": {"agree": 1, "disagree": 0}, "mean_difference": 0.025, "mean_absolute_difference_as_percent_of_the_mean_size": 35.7, "mean_absolute_difference_in_changes_between_members_as_percent_of_their_mean_size": 8.3}, "RPBE against r²SCAN+rVV10": {"on_each_member's_sign": {"agree": 1, "disagree": 0, "too_close_to_tell": 1}, "on_each_pair's_order": {"agree": 0, "disagree": 1}, "mean_difference": 0.295, "mean_absolute_difference_as_percent_of_the_mean_size": 421.4, "mean_absolute_difference_in_changes_between_members_as_percent_of_their_mean_size": 191.7}}}, {"quantity": "the saddle's energy from the gas, in eV", "methods_and_checks": ["Plane-wave PAW DFT on slabs in the DFT code, with no zero-point terms. A learned potential proposed the structures, r²SCAN+rVV10 converged them, and any other method is a single point on those. This sort of step missed our check against measurements. Against 3 measured activation energies of hydrides' and HCl's sticking on Si(001) and Ge(001), with zero-point terms added and the lowest of our mechanisms for each, r²SCAN+rVV10 was off by 0.33 eV on average (98% of their mean size), and too low in each. On the same structures the error was 0.26 eV (77%) in HSE06-D3(BJ), 0.21 eV (62%) in rev-vdW-DF2, 0.19 eV (57%) in RPBE. An apparent activation energy of sticking is only a rough measure of the saddle's energy from the gas. RPBE has no dispersion term, so can put a state that dispersion binds, as it does a large adsorbed molecule, far too high. The methods' agreement is therefore also counted without it."], "members": [{"member": "Ge, at whichever two nearby dimer atoms give the lowest path (bare Ge and bare Ge)", "r²SCAN+rVV10": -0.54, "HSE06-D3(BJ)": -0.7, "rev-vdW-DF2": -0.42, "RPBE": 0.42}, {"member": "Si, at whichever two nearby dimer atoms give the lowest path (bare Si and bare Si)", "note": "Its own record lists a doubt.", "r²SCAN+rVV10": -0.29, "HSE06-D3(BJ)": -0.45, "rev-vdW-DF2": -0.27, "RPBE": 0.31}], "agreement": {"margin": 0.03, "all methods but RPBE": {"on_each_member's_sign": {"agree": 2, "disagree": 0}, "on_each_pair's_order": {"agree": 1, "disagree": 0}}, "all methods": {"on_each_member's_sign": {"agree": 0, "disagree": 2}, "on_each_pair's_order": {"agree": 0, "disagree": 1}}, "HSE06-D3(BJ) against r²SCAN+rVV10": {"on_each_member's_sign": {"agree": 2, "disagree": 0}, "on_each_pair's_order": {"agree": 1, "disagree": 0}, "mean_difference": -0.16, "mean_absolute_difference_as_percent_of_the_mean_size": 38.6, "mean_absolute_difference_in_changes_between_members_as_percent_of_their_mean_size": 0.0}, "rev-vdW-DF2 against r²SCAN+rVV10": {"on_each_member's_sign": {"agree": 2, "disagree": 0}, "on_each_pair's_order": {"agree": 1, "disagree": 0}, "mean_difference": 0.07, "mean_absolute_difference_as_percent_of_the_mean_size": 16.9, "mean_absolute_difference_in_changes_between_members_as_percent_of_their_mean_size": 40.0}, "RPBE against r²SCAN+rVV10": {"on_each_member's_sign": {"agree": 0, "disagree": 2}, "on_each_pair's_order": {"agree": 0, "disagree": 1}, "mean_difference": 0.78, "mean_absolute_difference_as_percent_of_the_mean_size": 188.0, "mean_absolute_difference_in_changes_between_members_as_percent_of_their_mean_size": 144.0}}}, {"quantity": "the adsorption energy, in eV", "methods_and_checks": ["Plane-wave PAW DFT on slabs in the DFT code, with no zero-point terms. A learned potential proposed the structures, r²SCAN+rVV10 converged them, and any other method is a single point on those. This sort of step missed our check against measurements. Against 3 measured activation energies of hydrides' and HCl's sticking on Si(001) and Ge(001), with zero-point terms added and the lowest of our mechanisms for each, r²SCAN+rVV10 was off by 0.33 eV on average (98% of their mean size), and too low in each. On the same structures the error was 0.26 eV (77%) in HSE06-D3(BJ), 0.21 eV (62%) in rev-vdW-DF2, 0.19 eV (57%) in RPBE. An apparent activation energy of sticking is only a rough measure of the saddle's energy from the gas. RPBE has no dispersion term, so can put a state that dispersion binds, as it does a large adsorbed molecule, far too high. The methods' agreement is therefore also counted without it."], "members": [{"member": "Ge, at whichever two nearby dimer atoms give the lowest path (bare Ge and bare Ge)", "r²SCAN+rVV10": -0.55, "HSE06-D3(BJ)": -0.72, "rev-vdW-DF2": -0.45, "RPBE": 0.37}, {"member": "Si, at whichever two nearby dimer atoms give the lowest path (bare Si and bare Si)", "note": "Its own record lists a doubt.", "r²SCAN+rVV10": -0.42, "HSE06-D3(BJ)": -0.54, "rev-vdW-DF2": -0.42, "RPBE": 0.12}], "agreement": {"margin": 0.03, "all methods but RPBE": {"on_each_member's_sign": {"agree": 2, "disagree": 0}, "on_each_pair's_order": {"agree": 0, "disagree": 0, "too_close_to_tell": 1}}, "all methods": {"on_each_member's_sign": {"agree": 0, "disagree": 2}, "on_each_pair's_order": {"agree": 0, "disagree": 1}}, "HSE06-D3(BJ) against r²SCAN+rVV10": {"on_each_member's_sign": {"agree": 2, "disagree": 0}, "on_each_pair's_order": {"agree": 1, "disagree": 0}, "mean_difference": -0.145, "mean_absolute_difference_as_percent_of_the_mean_size": 29.9, "mean_absolute_difference_in_changes_between_members_as_percent_of_their_mean_size": 38.5}, "rev-vdW-DF2 against r²SCAN+rVV10": {"on_each_member's_sign": {"agree": 2, "disagree": 0}, "on_each_pair's_order": {"agree": 0, "disagree": 0, "too_close_to_tell": 1}, "mean_difference": 0.05, "mean_absolute_difference_as_percent_of_the_mean_size": 10.3, "mean_absolute_difference_in_changes_between_members_as_percent_of_their_mean_size": 76.9}, "RPBE against r²SCAN+rVV10": {"on_each_member's_sign": {"agree": 0, "disagree": 2}, "on_each_pair's_order": {"agree": 0, "disagree": 1}, "mean_difference": 0.73, "mean_absolute_difference_as_percent_of_the_mean_size": 150.5, "mean_absolute_difference_in_changes_between_members_as_percent_of_their_mean_size": 292.3}}}, {"quantity": "the reaction energy, in eV", "methods_and_checks": ["Plane-wave PAW DFT on slabs in the DFT code, with no zero-point terms. A learned potential proposed the structures, r²SCAN+rVV10 converged them, and any other method is a single point on those. This sort of step missed our check against measurements. Against 3 measured activation energies of hydrides' and HCl's sticking on Si(001) and Ge(001), with zero-point terms added and the lowest of our mechanisms for each, r²SCAN+rVV10 was off by 0.33 eV on average (98% of their mean size), and too low in each. On the same structures the error was 0.26 eV (77%) in HSE06-D3(BJ), 0.21 eV (62%) in rev-vdW-DF2, 0.19 eV (57%) in RPBE. An apparent activation energy of sticking is only a rough measure of the saddle's energy from the gas. RPBE has no dispersion term, so can put a state that dispersion binds, as it does a large adsorbed molecule, far too high. The methods' agreement is therefore also counted without it."], "members": [{"member": "Ge, at whichever two nearby dimer atoms give the lowest path (bare Ge and bare Ge)", "r²SCAN+rVV10": -1.56, "HSE06-D3(BJ)": -1.71, "rev-vdW-DF2": -1.27, "RPBE": -0.69}, {"member": "Si, at whichever two nearby dimer atoms give the lowest path (bare Si and bare Si)", "note": "Its own record lists a doubt.", "r²SCAN+rVV10": -2.4, "HSE06-D3(BJ)": -2.55, "rev-vdW-DF2": -2.23, "RPBE": -1.59}], "agreement": {"margin": 0.03, "all methods but RPBE": {"on_each_member's_sign": {"agree": 2, "disagree": 0}, "on_each_pair's_order": {"agree": 1, "disagree": 0}}, "all methods": {"on_each_member's_sign": {"agree": 2, "disagree": 0}, "on_each_pair's_order": {"agree": 1, "disagree": 0}}, "HSE06-D3(BJ) against r²SCAN+rVV10": {"on_each_member's_sign": {"agree": 2, "disagree": 0}, "on_each_pair's_order": {"agree": 1, "disagree": 0}, "mean_difference": -0.15, "mean_absolute_difference_as_percent_of_the_mean_size": 7.6, "mean_absolute_difference_in_changes_between_members_as_percent_of_their_mean_size": 0.0}, "rev-vdW-DF2 against r²SCAN+rVV10": {"on_each_member's_sign": {"agree": 2, "disagree": 0}, "on_each_pair's_order": {"agree": 1, "disagree": 0}, "mean_difference": 0.23, "mean_absolute_difference_as_percent_of_the_mean_size": 11.6, "mean_absolute_difference_in_changes_between_members_as_percent_of_their_mean_size": 14.3}, "RPBE against r²SCAN+rVV10": {"on_each_member's_sign": {"agree": 2, "disagree": 0}, "on_each_pair's_order": {"agree": 1, "disagree": 0}, "mean_difference": 0.84, "mean_absolute_difference_as_percent_of_the_mean_size": 42.4, "mean_absolute_difference_in_changes_between_members_as_percent_of_their_mean_size": 7.1}}}]}